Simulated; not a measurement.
{"formula": "NbC", "space_group": "Fm-3m", "property": "the optical frequencies, with the atoms that move in each", "method": {"name": "lattice dynamics at Γ, starting from the crystal as relaxed in RPBE", "program": "our DFT code", "run_in": "RPBE", "as_run": ["Our DFT code calculated the vibrations at Γ by perturbation theory in RPBE, for the relaxed crystal."], "in_general": "The harmonic frequencies at the zone centre of the primitive cell are calculated in the ground state's own method and magnetic order, for a metal or an insulator. They leave out the longitudinal shift, anharmonicity and the rest of the zone, so they can't show that a crystal is stable. Against 15 or more crystals' measurements, r²SCAN's and HSE06's highest frequency was typically 2 or 3% off, more if soft. Our DFT code gives the force constants, or VASP the forces on displaced atoms, from which our own scripts take them. The scripts impose the crystal's symmetry and the acoustic sum rule, and find the modes."}, "notes": ["Our DFT code calculated the vibrations at Γ by perturbation theory in RPBE, for the relaxed crystal."], "structure": {"cell": {"a": 4.504}, "sites": [["Nb", "4a", 0, 0, 0], ["C", "4b", 0.5, 0.5, 0.5]], "relaxed_in": "RPBE", "starting_structure": "a measured one from the Crystallography Open Database"}, "values": {"lowest_optical_vibration_at_Γ_in_cm⁻¹": 505, "highest_vibration_at_Γ_without_the_longitudinal_shift_in_cm⁻¹": 505}, "notes_on_the_results": {"notes": ["Optical vibrations at Γ in cm⁻¹: 505 (×3). Its kinetic energy is 89% C and 11% Nb.", "Each element's frequency in cm⁻¹, if one of its atoms moved in every primitive cell, all in step, with the other atoms held, as a root mean square over sites and directions: Nb 171 and C 475. That leaves out the forces between an atom and its own copies, the nearest 3.2 Å away, so an atom that moved alone could be far faster. The root mean square of all the frequencies at Γ, with the three acoustic ones as zero, is 357 cm⁻¹."]}, "run_times": {"this_calculation": ["Our DFT code, RPBE DFPT Γ-point phonons with their ground state (2 atoms, 21×21×21 k-mesh): 41 s on 4 vCPUs (Intel Xeon)."]}}